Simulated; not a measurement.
{"formula": "PdAu2Sn3", "space_group": "R-3c", "property": "relaxed structure and formation energy", "method": {"name": "r²SCAN", "program": "dft", "known_error": "On alloys and other crystals with few anions or none in our tests, it missed measured formation enthalpies by 0.05 eV per atom and volumes by 1.5% on average. Its competing phases and elements may have used any of our builds. Put on one zero, their energies agreed within 0.13 meV per atom in nine of ten, but about one magnetic run in fifty ended in another state."}, "notes": ["A learned potential took the relaxation's first steps, and DFT finished it. No distortion of lower symmetry was looked for, except any that an order of spins or orbitals brings, so the crystal may be unstable against one.", "The values with spin–orbit coupling rest on a further run, with no atom moved. All the others leave it out.", "The hull is built from a list of measured and predicted phases of these elements, in the same method. Most of those were relaxed by a learned potential and then loosely by DFT, which in a few left the potential's cell as it was.", "In our tests the cohesive energies of 22 transition metals missed by 0.4 eV per atom on average, and a compound carries its elements' errors in proportion.", "The states at the Fermi level are averaged over about 0.1 eV.", "The formation energy is relative to fcc Pd (ferromagnetic in r²SCAN, unlike the real metal; the moments lower that metal by about 10 meV per Pd atom), fcc Au and grey Sn.", "Our list of phases has no other structure of this formula, so none was compared.", "r²SCAN puts grey tin, the reference for Sn, about 0.1 eV per atom too far below white tin, the metal (against the real difference in Mehl et al., arXiv:2010.07168). So a metal's formation energy can be about 0.1 eV too high for each Sn atom, as our fit to measured intermetallics also finds, with a wide scatter. That changes its energy above the hull only where elemental Sn is a competing phase."], "structure": {"cell": {"a": 7.336, "c": 16.865}, "sites": [["Pd", "6b", 0, 0, 0], ["Au", "12c", 0, 0, 0.1676], ["Sn", "18e", 0.3435, 0, 0.25]], "relaxed_in": "r²SCAN", "before_relaxation": {"source": "a calculated one from the Alexandria database", "space_group": "R-3c", "cell": {"a": 7.407, "c": 17.11}, "sites": [["Pd", "6b", 0, 0, 0], ["Au", "12c", 0, 0, 0.1677], ["Sn", "18e", 0.3439, 0, 0.25]]}}, "values": {"formation_energy_eV_per_atom": -0.254, "energy_above_hull_meV_per_atom": 8, "cohesive_energy_eV_per_atom": 3.71, "band_gap_eV": 0.0, "states_at_fermi_level_per_eV_per_atom": 0.33, "unenhanced_sommerfeld_coefficient_mJ_per_K2_per_mol_of_atoms": 0.78, "density_g_per_cm3": 10.86, "volume_Å3_per_atom": 21.83, "magnetic_order": "none", "formation_energy_with_spin_orbit_eV_per_atom": -0.262, "band_gap_with_spin_orbit_eV": 0.0, "states_at_fermi_level_with_spin_orbit_per_eV_per_atom": 0.33, "dimensions_of_bonding": 3, "is_polar": false, "nearest_neighbours_Å": {"Au–Au": 2.78, "Pd–Sn": 2.79}, "neighbours": {"Pd": "6 Sn at 2.79 Å and 2 Au at 2.83 Å", "Au": "1 Au at 2.78 Å, 6 Sn (3 at 2.80 and 3 at 2.88 Å) and 1 Pd at 2.83 Å", "Sn": "2 Pd at 2.79 Å and 4 Au (2 at 2.80 and 2 at 2.88 Å)"}, "shortest_distances_of_other_pairs_Å": {"Sn–Sn": 3.7}, "lowest_mixture_of_other_formulas": [{"formula": "PdAuSn2", "space_group": "P-3m1", "share_of_atoms": 0.667, "formation_energy_eV_per_atom": -0.327, "structure_is_from": "the Materials Project"}, {"formula": "AuSn", "space_group": "P6_3/mmc", "share_of_atoms": 0.333, "formation_energy_eV_per_atom": -0.13, "structure_is_from": "the Materials Project"}], "energy_above_that_mixture_meV_per_atom": 8}, "notes_on_the_results": {"notes": ["The relaxed crystal is itself among the listed phases, one from Alexandria.", "No lower state came from starting with parallel spins."]}, "run_times": {"relaxation_and_ground_state": ["The learned potential PET-MAD, first guess at the structure, which DFT may not use (12 atoms): 8 s on 4 vCPUs (Intel Xeon).", "r²SCAN single point, 5 runs (12 atoms): from 9 s (5×5×5 k-mesh, light settings) to 18 s (7×7×7 k-mesh) on 4 vCPUs (AMD EPYC), summing to 68 s.", "r²SCAN relaxation, 2 runs (12 atoms): 13 s (175 k-points, 5 steps) and 13 s (7×7×7 k-mesh, 3 steps) on 16 vCPUs (AMD EPYC).", "r²SCAN single point with band energies (12 atoms, 243 k-points, bands at 111 k-points): 15 s on 16 vCPUs (AMD EPYC).", "r²SCAN single point with density of states (12 atoms, 4×4×4 k-mesh, 8×8×8 k-mesh for the density of states): 20 s on 4 vCPUs (AMD EPYC).", "r²SCAN+SOC single point with density of states (12 atoms, 4×4×4 k-mesh, 8×8×8 k-mesh for the density of states): 27 s on 16 vCPUs (AMD EPYC).", "Together these used 25 vCPU-minutes."]}}